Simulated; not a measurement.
{"formula": "Li3Cr2PuSe6", "space_group": "C2/m", "property": "band gap", "method": {"name": "HSE06, without phonons or spin–orbit coupling", "program": "dft", "known_error": "We have no test on such magnets, and in our tests on four magnetic dioxides of actinides HSE06 missed the measured gap by 0.3 eV on average."}, "notes": ["The least direct gap is taken within one spin.", "HSE06 can open a false gap in a magnetic chalcogenide, pnictide or intermetallic compound of V, Cr, Fe, Co or Ni that is really a metal, or make a real gap far too wide: in one of our tests three times the measured one.", "HSE06 with spin–orbit coupling isn't set up here for magnets.", "Spin–orbit coupling, which is left out, splits a partly filled f shell, and may change this gap markedly.", "Coordinates of k are in the reciprocal axes of the conventional cell.", "The remaining notes are on the crystal's structure and ground state.", "A partly filled 5f shell has several states in r²SCAN, and a calculation can end in one that is up to 0.1 eV per atom above the lowest, with another gap and another ranking of the magnetic orders.", "r²SCAN puts the filled 5f levels of plutonium too high and the empty ones too low, so the real gap may be much wider than r²SCAN's.", "r²SCAN can choose the wrong magnetic order, or give one to a crystal that really has none."], "caution": "The crystal's structure or ground state is in some doubt; see the notes after the results.", "structure": {"cell": {"a": 6.604, "b": 11.471, "c": 6.805, "beta": 109.05}, "sites": [["Li", "2a", 0, 0, 0], ["Li", "4g", 0, 0.3355, 0], ["Cr", "4h", 0, 0.1669, 0.5], ["Pu", "2d", 0, 0.5, 0.5], ["Se", "4i", 0.2147, 0, 0.7402], ["Se", "8j", 0.239, 0.183, 0.2652]], "relaxed_in": "r²SCAN", "starting_structure": "a calculated one from the Alexandria database"}, "values": {"band_gap_eV": 1.19, "gap_type": "indirect", "valence_top_at": "Γ", "conduction_bottom_at": "zone-boundary point k = (0, 1, 0.5)", "least_direct_gap_eV": 1.51, "least_direct_gap_at": "Γ", "band_gap_with_spin_orbit_eV": null}, "ground_state": {"method": "r²SCAN", "program": "dft", "energy_above_hull_meV_per_atom": 34, "band_gap_eV": 0.22, "band_gap_with_spin_orbit_eV": 0.0, "magnetic_order": "ferromagnetic"}, "notes_on_the_results": {"notes": ["Both edges belong to the majority spin.", "The remaining notes are on the crystal's structure and ground state.", "The ground state's moments on plutonium are the spins alone, without the orbital moments that spin–orbit coupling brings. The real moments on plutonium, and their order, may be quite different, or they may vanish."]}, "run_times": {"this_property": ["HSE06 single point with band energies, 2 runs (12 atoms, 30 k-points, bands at 6 k-points, spin-polarised): 6.5 to 8.6 min each on 16 vCPUs (Intel Xeon).", "PBEsol+U single point, 7 runs (12 atoms, 18 k-points, spin-polarised): 16 to 89 s each on 4 vCPUs (Intel Xeon), summing to 4.5 min.", "PBEsol+U search for the lowest filling of the orbitals (12 atoms, 18 k-points, spin-polarised, light settings): 4.0 min on 4 vCPUs (Intel Xeon).", "Together these used 4.6 vCPU-hours."]}}